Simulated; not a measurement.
{"formula": "Pd2PtAl2", "space_group": "Cmc2_1", "property": "Bader charges", "method": {"name": "r²SCAN, with Bader's analysis of the density", "program": "our DFT code", "known_error": "In our tests on over 100 crystals, our DFT code's and VASP's mean charges of an element differed by 0.01 e in the median, and by about 0.3 e at most, in perchlorates, where our DFT code's match a calculation with all the electrons."}, "notes": ["Sites are numbered by element in the order of the structure's list, and are given only where an element's atoms differ by 0.05 e or more.", "A Bader charge is not an oxidation state: in a salt it's usually smaller, and in an alloy it also counts how the atoms share the space.", "Our own script averages the atoms' charges, and gives any maximum of the density on a bond between two like atoms of a non-metal or metalloid to those atoms.", "Electrons between the atoms, as in an electride, count as an atom's unless the density has a maximum there.", "The values leave out spin–orbit coupling."], "values": {"mean_charges_e": {"Pd": -1.11, "Pt": -1.75, "Al": 1.99}, "charges_of_unlike_sites_e": {"Pd1": -0.92, "Pd2": -1.3}, "mean_basin_volumes_Å3": {"Pd": 19.2, "Pt": 23.0, "Al": 6.0}}, "structure": {"cell": {"a": 4.114, "b": 13.518, "c": 5.287}, "sites": [["Pd", "4a", 0, 0.023, 0], ["Pd", "4a", 0, 0.1781, 0.3858], ["Pt", "4a", 0, 0.3798, 0.2164], ["Al", "4a", 0, 0.2074, 0.9046], ["Al", "4a", 0, 0.4276, 0.7424]], "relaxed_in": "r²SCAN", "starting_structure": "a calculated one from the Alexandria database"}, "ground_state": {"method": "r²SCAN", "program": "our DFT code", "energy_above_hull_meV_per_atom": 74, "magnetic_order": "none"}, "run_times": {"this_property": ["Our DFT code, r²SCAN single point with Bader charges (10 atoms, 576 k-points): 59 s on 4 vCPUs (AMD EPYC)."]}}